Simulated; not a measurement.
{"material": "amorphous In₂O₃ on GaN", "family": "amorphous insulators on GaN and silicon carbide", "design": {"channel": "GaN", "host": "In", "guest": null, "share": 0.3, "nitrogen": 0}, "what": "band alignment of amorphous In₂O₃ on GaN(0001)", "method": "The line-up is the mean of 10 stacks in r²SCAN, and the insulator's edges are the median of 6 vibrating cells in dielectric-dependent PBE0. All were quenched with the learned potential PET-MAD. The channel's edges are HSE06's, with spin–orbit coupling. The code is our DFT code, but for the channel's lattice and spin–orbit shift and the permittivity, which are VASP's. The interfaces are abrupt, with no interlayer. A stack has a gap if r²SCAN gives it over 0.3 eV at its one k-point. The others are averaged in, and the barriers are unsound if they are the majority. The optical permittivity is from r²SCAN in VASP.", "check_against_measurements": {"summary": "Barriers for holes were compared with 18 photoemission values from three groups, mostly of simple oxides on GaN. A change of insulator within one group's values was 0.63 eV off, against 1.03 eV for predicting no change, but among the metal oxides alone it was hardly better than predicting no change. Barriers for electrons failed the same check (1.6 eV off, no better than no change), and oxynitrides, the interface's own dipole and the other properties are unchecked.", "properties": {"barrier for holes": {"bar": "missed, with an error in a change of 0.63 eV, where 0.5 was allowed and predicting no change gives 1.03", "least_change_taken_as_resolved": "0.65 eV"}}, "failed": {"barrier for electrons": "an error in a change of 1.63 eV, against a bar of 0.50 and 1.60 for predicting no change"}}, "known_limit": "Against 12 measured cases on GaN and SiC, ten of this method's conduction edges were within about 0.8 eV, as often high as low. MgO's was about 3 eV too low, and that of an oxide of Al and Ti 1.5 eV too high. So a change in the barrier for electrons between insulators was no better than predicting none.", "caveats": ["By our own rule, a cell is partly crystallised if its cations' strongest Bragg peak is over half a perfect crystal's. Glassy ones have 0.15 to 0.4 of it, and some lie between.", "The hybrid's gaps of these glasses can miss those of real films by about 2 eV either way. Silica's is 9.9 eV against a measured 8.9 (Afanas'ev and Stesmans, 2000), and MgO's barriers on GaN are 2.3 eV for holes and 0.1 for electrons, against a measured 1.2 and 2.8 (Supardan and colleagues, 2019)."], "percent_of_stacks_with_a_gap": 100.0, "channel_gap_ev": 3.154, "values": {"electron_barrier_ev": -1.885, "hole_barrier_ev": 1.083, "insulator_gap_ev": 2.353, "density_g_cm3": 6.756, "optical_permittivity": 4.664}, "standard_errors_of_sampling": {"electron_barrier_ev": 0.142, "hole_barrier_ev": 0.142, "insulator_gap_ev": 0.05, "density_g_cm3": 0.048, "optical_permittivity": 0.049}, "partly_crystallised_but_counted_with_the_rest": {"stacks": "1 of 10", "cells_of_the_glass": "0 of 6"}, "definitions": "The barrier for holes is the channel's valence edge less the insulator's, and that for electrons is the insulator's conduction edge less the channel's. By our own rule, the glass's valence edge passes over one filled level for every 20 anions, which in oxides usually puts it 0.2 to 0.7 eV under the highest, and with nitrogen can put it further. Its conduction edge passes over up to as many empty levels that are spread over fewer than ten atoms.", "run_times": ["r²SCAN and HSE06 on the channel's crystal in our DFT code (4 atoms): 11 s on 16 vCPUs (Intel Xeon).", "melt, quench and vibrations of the glass with PET-MAD, 6 runs (115 atoms): 1,498 to 3,510 s each on 4 vCPUs (AMD EPYC, Intel Xeon).", "r²SCAN relaxation of the glass in our DFT code, 6 runs (115 atoms): 99 to 531 s each on 16 vCPUs (AMD EPYC, Intel Xeon).", "levels of the glass in our DFT code, once with HSE06 and twice with dielectric-dependent PBE0, 6 runs (115 atoms): 359 to 813 s each on 16 vCPUs (AMD EPYC, Intel Xeon).", "melt and quench of the insulator on the channel with PET-MAD, 10 runs (302 atoms): 942 to 2,006 s each on 16 vCPUs (AMD EPYC, Intel Xeon).", "r²SCAN relaxation of the stack in our DFT code, 10 runs (392 atoms): 394 to 860 s each on 16 vCPUs (AMD EPYC, Intel Xeon)."]}